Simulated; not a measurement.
{"formula": "Ba2Pt4Sn3Ge", "space_group": "P-4m2", "property": "Bader charges", "method": {"name": "r²SCAN, with Bader's analysis of the density", "program": "our DFT code", "known_error": "In our tests on over 100 crystals, our DFT code's and VASP's mean charges of an element differed by 0.01 e in the median, and by about 0.3 e at most, in perchlorates, where our DFT code's match a calculation with all the electrons."}, "notes": ["Sites are numbered by element in the order of the structure's list, and are given only where an element's atoms differ by 0.05 e or more.", "A Bader charge is not an oxidation state: in a salt it's usually smaller, and in an alloy it also counts how the atoms share the space.", "Our own script averages the atoms' charges, and gives any maximum of the density on a bond between two like atoms of a non-metal or metalloid to those atoms.", "Electrons between the atoms, as in an electride, count as an atom's unless the density has a maximum there.", "The values leave out spin–orbit coupling."], "values": {"mean_charges_e": {"Ba": 1.31, "Pt": -1.12, "Sn": 0.56, "Ge": 0.18}, "charges_of_unlike_sites_e": {"Pt1": -1.01, "Pt2": -1.01, "Pt3": -1.24}, "mean_basin_volumes_Å3": {"Ba": 25.0, "Pt": 26.1, "Sn": 20.7, "Ge": 18.8}}, "structure": {"cell": {"a": 4.718, "c": 10.574}, "sites": [["Ba", "2g", 0, 0.5, 0.2534], ["Pt", "1a", 0, 0, 0], ["Pt", "1b", 0.5, 0.5, 0], ["Pt", "2g", 0, 0.5, 0.6164], ["Sn", "1c", 0.5, 0.5, 0.5], ["Sn", "2g", 0, 0.5, 0.8765], ["Ge", "1d", 0, 0, 0.5]], "relaxed_in": "r²SCAN", "starting_structure": "a calculated one from the Alexandria database"}, "ground_state": {"method": "r²SCAN", "program": "our DFT code", "energy_above_hull_meV_per_atom": 42, "magnetic_order": "none"}, "run_times": {"this_property": ["Our DFT code, r²SCAN single point with Bader charges (10 atoms, 384 k-points): 45 s on 4 vCPUs (AMD EPYC)."]}}